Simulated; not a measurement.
{"formula": "Sr2AgAu4Ge3", "space_group": "P-4m2", "property": "Mössbauer parameters", "of": {"nucleus": "197Au"}, "method": {"name": "r²SCAN", "program": "dft", "known_error": "Those of linear gold(I) were 11 to 38% too small, and those of square-planar gold(III) up to 1.9 mm/s off, most of all where the measured one is near zero."}, "notes": ["Spin–orbit coupling is left out, which can move the gradients at and beside Au. In our tests it moved some heavy elements' by next to nothing, and Bi's in Bi₂Se₃ by over half.", "The line was fitted to shifts from −1.47 to +2.45 mm/s, so one outside that range may be further off."], "structure": {"cell": {"a": 4.534, "c": 10.615}, "sites": [["Sr", "2g", 0, 0.5, 0.2525], ["Ag", "1a", 0, 0, 0], ["Au", "1c", 0.5, 0.5, 0.5], ["Au", "1d", 0, 0, 0.5], ["Au", "2g", 0, 0.5, 0.8629], ["Ge", "1b", 0.5, 0.5, 0], ["Ge", "2g", 0, 0.5, 0.6268]], "relaxed_in": "r²SCAN", "starting_structure": "a calculated one from the Alexandria database"}, "values": {"sites": {"Au1": {"isomer_shift_mm_per_s": null, "quadrupole_splitting_mm_per_s": -0.03, "Vzz_1e21_V_per_m2": -0.27, "asymmetry": 0, "Vzz_axis": "along c"}, "Au2": {"isomer_shift_mm_per_s": null, "quadrupole_splitting_mm_per_s": -0.09, "Vzz_1e21_V_per_m2": -0.81, "asymmetry": 0, "Vzz_axis": "along c"}, "Au3": {"isomer_shift_mm_per_s": null, "quadrupole_splitting_mm_per_s": 1.86, "Vzz_1e21_V_per_m2": 17.5, "asymmetry": 0.04, "Vzz_axis": "at right angles to c"}}}, "ground_state": {"method": "r²SCAN", "program": "dft", "energy_above_hull_meV_per_atom": 19, "magnetic_order": "none"}, "notes_on_the_results": {"notes": ["The parameters are for atoms at rest. Velocities are for the γ ray of 77.3 keV. The splitting has the sign of eQVzz, for the ground level's tabulated quadrupole moment Q of +547 mb (Stone, IAEA, INDC(NDS)-0833, 2021). A site's number counts its element's sites in the structure's order.", "At Au1 the isomer shift comes out as +2.48 mm/s.", "At Au2 the isomer shift comes out as +2.40 mm/s.", "At Au3 the isomer shift comes out as +4.06 mm/s.", "By Löwdin's projections in the DFT code, Au1's d orbitals hold 9.61 electrons, and dxy + dx²−y² − (dxz + dyz)/2 − dz² is 0.00, with z along the axis of Vzz; Au2's d orbitals hold 9.61 electrons, and dxy + dx²−y² − (dxz + dyz)/2 − dz² is +0.02, with z along the axis of Vzz; Au3's d orbitals hold 9.62 electrons, and dxy + dx²−y² − (dxz + dyz)/2 − dz² is −0.05, with z along the axis of Vzz. These counts move charge from anions to cations, so they compare only between sites with like neighbours, and to about 0.03 electron. A positive imbalance makes Vzz more positive, but uneven p orbitals, which aren't counted, often outweigh it.", "The isomer shift is against a source in Pt, from the density at the nucleus by a straight line that is fitted to the measured shifts of 12 sites. It misses those by nearly a fifth of their range, so the shift isn't given as a value."]}, "run_times": {"this_property": ["r²SCAN single point with electric field gradients (10 atoms, 1,800 k-points): 2.8 min on 4 vCPUs (Intel Xeon).", "r²SCAN single point with electric field gradients on a coarser k-mesh as a check (10 atoms, 800 k-points): 56 s on 4 vCPUs (Intel Xeon).", "r²SCAN single point (10 atoms, 384 k-points): 49 s on 4 vCPUs (AMD EPYC).", "Together these used 18 vCPU-minutes."]}}